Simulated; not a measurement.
{"formula": "Y2ZrZn6", "space_group": "P6/mmm", "property": "orbital make-up of the electronic states", "method": {"name": "r²SCAN, with Löwdin's projections of the states", "program": "our DFT code", "known_error": "In our tests on 61 crystals, our DFT code and VASP agreed within 0.05 eV on a centre and 1 point on a share nine times in ten, but another choice of orbitals often changes a share by 10 to 60% of itself, and typically moves a centre by 0.1 eV, or by 0.3 for an early metal's d and 0.7 for a metal's p."}, "notes": ["Our DFT code projects the states on free atoms' orbitals, made orthogonal by Löwdin's method, and our own script averages over energy, so counts and shares are approximate.", "A shell's centre is the mean energy of the middle 80% of its filled states, over all its element's atoms, and its marks are the means around their 10% and 90% points. Its count includes its share of the bonds, so a formally empty shell has one too.", "In our tests against measurement (in arXiv:1505.05245 and arXiv:2007.11150), r²SCAN put the d states of Zn and Cd 1.6 to 3.2 eV too high.", "Energies are from the Fermi level, and states are counted down to −17 eV. A shell may have gaps between its marks, so its centre is a mean and needn't be a level. Weight in a distant band can pull a mark far out, and the centre too.", "Densities of states are of both spins, and are converged to about 5%, except beside narrow peaks and in dips. Those at the Fermi level are averaged over about 0.1 eV, so beside a steep edge they take in its tail.", "The rest of the states lies in shells that aren't named, such as most elements' outer s, or in no orbital, as between the atoms. Most metals' empty p shells aren't projected on, so their neighbours' counts and shares take in part of that weight.", "The d shell of Y is wide enough to take in part of the neighbours' states, so its weight in the filled states and at the Fermi level can be too high.", "The remaining notes are on the crystal's structure and ground state.", "r²SCAN can give a metal moments that are too large, or that the real one lacks, and can choose the wrong order."], "structure": {"cell": {"a": 7.586, "c": 3.4}, "sites": [["Y", "2c", "1/3", "2/3", 0], ["Zr", "1a", 0, 0, 0], ["Zn", "6k", 0.3277, 0, 0.5]], "relaxed_in": "r²SCAN", "starting_structure": "a calculated one from the Alexandria database"}, "values": {"filled_shells": {"Y 4d": {"electrons_per_atom": 2.7, "centre_eV": -1.99, "lower_mark_eV": -5.7, "upper_mark_eV": -0.3}, "Zr 4d": {"electrons_per_atom": 3.6, "centre_eV": -1.58, "lower_mark_eV": -5.2, "upper_mark_eV": -0.3}, "Zn 3d": {"electrons_per_atom": 9.9, "centre_eV": -7.25, "lower_mark_eV": -7.7, "upper_mark_eV": -6.8}}, "states_at_the_fermi_level_per_eV_per_atom": 0.52, "mean_states_per_eV_per_atom_in_ranges_from_the_fermi_level": {"−1.5 to 0 eV": 0.65, "−0.3 to 0 eV": 0.49, "0 to 0.3 eV": 0.6, "0 to 1.5 eV": 0.46}, "shares_at_the_fermi_level_percent": {"Y 4d": 39, "Zr 4d": 29, "Zn 3d": 2, "the rest": 30}, "states_at_the_fermi_level_per_eV_per_atom_of_its_element": {"Y 4d": 0.9, "Zr 4d": 1.33, "Zn 3d": 0.014}}, "ground_state": {"method": "r²SCAN", "program": "our DFT code", "energy_above_hull_meV_per_atom": 35, "magnetic_order": "ferromagnetic"}, "notes_on_the_results": {"notes": ["Within 1.5 eV of the Fermi level the density of states, per eV and atom and averaged over about 0.1 eV, is highest (0.91) at −0.55 eV. It stays above half of that from −1.53 to +0.72 eV, which reaches beyond those 1.5 eV. Within 1.5 eV of the Fermi level it is lowest (0.31) at +1.40 eV."]}, "run_times": {"this_property": ["Our DFT code, r²SCAN single point with density of states (9 atoms, 396 k-points, 1,900-point k-mesh for the density of states, spin-polarised): 30 s on 16 vCPUs (AMD EPYC)."]}}